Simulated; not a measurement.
{"formula": "LiSn(NH2)3", "space_group": "P2_1/c", "property": "band gap under pressure", "method": {"name": "r²SCAN+rVV10, from cells of slightly less and more volume with the shape and atoms relaxed, at 0 K", "program": "dft", "known_error": "In our tests of r²SCAN on nine mostly stiff crystals without moments, the gap's dE/d ln V was on average 1.0 eV from the measured one and its dE/dP 7 meV per GPa, though a soft crystal's error per GPa can be many times that."}, "notes": ["Its molecules, chains or layers are only weakly bound to one another, so the modulus, and any slope per GPa, is rough.", "The slopes leave out spin–orbit coupling, which can change them.", "The remaining notes are on the crystal's structure and ground state.", "The gap in r²SCAN+rVV10 is typically 20 to 30% too narrow, by our tests."], "caution": "Some of these results are doubtful; see the notes after them.", "values": {"gap_slope_with_pressure_meV_per_GPa": -49.1, "gap_slope_with_log_volume_eV": 0.61, "least_direct_gap_slope_with_log_volume_eV": 1.02, "hydrostatic_bulk_modulus_GPa": 12.5}, "structure": {"cell": {"a": 7.978, "b": 7.034, "c": 11.637, "beta": 134.88}, "sites": [["Li", "4e", 0.122, 0.012, 0.4703], ["Sn", "4e", 0.2041, 0.6451, 0.7275], ["N", "4e", 0.1617, 0.2226, 0.9267], ["N", "4e", 0.2511, 0.6978, 0.9307], ["N", "4e", 0.2537, 0.5589, 0.1974], ["H", "4e", 0.1969, 0.6679, 0.4245], ["H", "4e", 0.2078, 0.2171, 0.8647], ["H", "4e", 0.2753, 0.1362, 0.0245], ["H", "4e", 0.2891, 0.0191, 0.7863], ["H", "4e", 0.4072, 0.5486, 0.2256], ["H", "4e", 0.4267, 0.6944, 1.0355]], "relaxed_in": "r²SCAN+rVV10", "starting_structure": "a calculated one from the Materials Project"}, "ground_state": {"method": "r²SCAN+rVV10", "program": "dft", "energy_above_hull_meV_per_atom": 0, "band_gap_eV": 3.13, "band_gap_with_spin_orbit_eV": 3.12, "magnetic_order": "none"}, "notes_on_the_results": {"notes": ["With 2% less and more volume (steps of 0.02 in ln V), and the shape and atoms relaxed, the pressure changes by +0.27 and −0.23 GPa, which is a bulk modulus of 12.5 GPa. Each 1% of volume changes a by 0.00%, b by 0.45% and c by 0.19%, and the angles too.", "The r²SCAN+rVV10 gap changes by −14 meV when squeezed and by +11 meV when stretched, so dE/d ln V is 0.61 eV and dE/dP is −49.1 meV per GPa.", "The least direct gap changes by −22 meV when squeezed and by +19 meV when stretched, so its dE/d ln V is 1.02 eV and its dE/dP is −82.0 meV per GPa.", "A slope of under 1 eV in the volume is within the method's error, so even its sign is unsure."]}, "run_times": {"this_property": ["r²SCAN+rVV10 relaxation in a fixed cell, 9 runs (44 atoms, 90 k-points): from 16 s (1 step) to 48 s (4 steps) on 16 vCPUs (AMD EPYC), summing to 5.1 min.", "r²SCAN+rVV10 single point with band energies, 3 runs (44 atoms, 24 k-points, bands at 36 k-points): 10 to 12 s each on 16 vCPUs (AMD EPYC), summing to 34 s.", "Together these used 90 vCPU-minutes."]}}